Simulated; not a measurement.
{"formula": "CoTcF6", "space_group": "R-3", "property": "magnetic ordering temperature, exchange couplings and magnons", "method": {"name": "r²SCAN+U (U = 2.3 eV on Co) fit to collinear orders' energies, with a classical Monte Carlo", "program": "The DFT code and UppASD 6.0.2", "known_error": "On oxides and fluorides with a U it was mostly too low, and came within a quarter of the measured ordering temperature for 7 of 9 in our first test but only 1 of 11 in a second, where it gave 0.1 to 2 times the measured one, and it was far too high for a ferromagnetic iodide."}, "notes": ["The couplings are from the energies of collinear orders, with the relaxed crystal held. 15 runs were made, in cells of up to 32 atoms. The k-meshes have 30 to 98 points.", "The Curie–Weiss temperature is much rougher than an ordering temperature, and can have the wrong sign where couplings compete.", "A coupling's neighbours are the number of such pairs that an atom of its first site has, on average.", "With the same couplings, quantum spins S would have mean-field and Curie–Weiss temperatures (S + 1)/S times as large as these classical ones.", "With a U the couplings and magnons may still be too strong. Classical spins order too low, which can hide that in the temperature.", "The remaining notes are on the crystal's structure and ground state.", "r²SCAN+U can choose the wrong magnetic order, or give one to a crystal that really has none."], "caution": "The crystal's structure or ground state is in some doubt; see the notes after the results.", "structure": {"cell": {"a": 5.14, "c": 13.727}, "sites": [["Co", "3a", 0, 0, 0], ["Tc", "3b", 0, 0, 0.5], ["F", "18f", 0.0099, 0.3759, 0.2486]], "relaxed_in": "r²SCAN+U (U = 2.3 eV on Co)", "starting_structure": "a calculated one from the Alexandria database"}, "values": {"curie_temperature_K": 76, "mean_field_temperature_K": 106, "curie_weiss_temperature_K": -108, "model_keeps_the_order": true, "magnon_bandwidth_meV": 18, "mean_spins_with_what_they_induce_μB": {"Co": 3.0, "Tc": 3.0}, "chief_couplings": [{"pair": "Co–Tc", "distance_Å": 3.75, "neighbours": 6, "spins": "opposed", "J_meV": -4.6}, {"pair": "Co–Co", "distance_Å": 5.45, "neighbours": 6, "spins": "parallel", "J_meV": -0.11}]}, "ground_state": {"method": "r²SCAN+U", "program": "dft", "energy_above_hull_meV_per_atom": 0, "magnetic_order": "ferrimagnetic"}, "notes_on_the_results": {"notes": ["They are fitted to E = −Σ J e·e over pairs of unit vectors, so a positive J favours parallel spins. There are 7 couplings, out to 6.9 Å, which take in those of longer bonds. Of the couplings, 5 are too small to tell from none, and taken as none. The fit misses the energies by 0.13 meV per spin, where those energies span 28 meV per spin.", "All of one atom's couplings add up to: Co +27.0, Tc +27.6 meV. In such a sum each counts as positive where it favours this order. In the model, parallel spins lie 28 meV per spin above this order, with the structure held.", "In the model this order is stable against every small turn, so no spiral, canting or other order lies lower.", "The magnons are from linear spin-wave theory without anisotropy, and long waves travel at 6.2 km/s.", "The remaining notes are on the crystal's structure and ground state.", "The crystal has moments on Tc, which has no U, and in our tests on such compounds the gap in r²SCAN+U was typically a third of HSE06's."]}, "run_times": {"this_property": ["r²SCAN+U single point, 5 runs (spin-polarised): from 7 s (8 atoms, 98 k-points) to 15 s (16 atoms, 49 k-points) on 4 vCPUs (Intel Xeon), summing to 59 s.", "r²SCAN+U single point, 10 runs (spin-polarised): from 7 s (16 atoms, 54 k-points) to 39 s (32 atoms, 30 k-points) on 16 vCPUs (Intel Xeon), summing to 3.1 min.", "UppASD, classical Heisenberg Monte Carlo temperature scan with the model's ground state and spin waves (2 spins and 9 couplings per cell, supercells of some thousands of spins): 15 s on 16 vCPUs (AMD EPYC).", "Together these used 58 vCPU-minutes."]}}